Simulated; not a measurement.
{"formula": "Eu2BN2Br", "space_group": "R-3m", "property": "infrared spectrum", "method": {"name": "PBEsol+U (U = 8.8 eV on Eu), from the harmonic vibrations at Γ and the Born charges", "program": "dft", "known_error": "In our tests of r²SCAN on 200 measured infrared and Raman lines of 41 crystals, half of the frequencies were within 1.6% and nine in ten within 7%, soft ones worst, but no intensity was compared with a measurement; none of those tests was on a magnet or was in PBEsol+U."}, "notes": ["By symmetry, the optical modes are 2A1g + 2Eg, seen in Raman spectra alone; and 3A2u + 3Eu, seen in infrared spectra alone.", "Only a few kinds of bond are examined in naming a mode's motion, so it may also stretch others.", "The lines are at their harmonic, transverse frequencies. Stability away from Γ wasn't calculated. Intensities are areas, averaged over directions and for a mole of the formula as it's written. A relative one has the largest as 100, and is null where symmetry forbids the line. Brackets give the direction of the field that is absorbed. Only the main shares of the kinetic energy are given.", "The remaining notes are on the crystal's structure and ground state.", "r²SCAN can make the volume of a compound of divalent Eu 5% too small.", "r²SCAN puts europium's filled 4f states too high, so the real gap may be much wider than r²SCAN's.", "r²SCAN can choose the wrong magnetic order, or give one to a crystal that really has none."], "caution": "The crystal's structure or ground state is in some doubt; see the notes after the results.", "values": {"infrared_active_lines": 6, "strongest_line_cm-1": 1728, "its_intensity_km_per_mol": 2090, "total_intensity_km_per_mol": 3569, "highest_polar_longitudinal_frequency_cm-1": 1783, "lines": [{"frequency_cm-1": 42, "symmetry": "Eg", "relative_intensity": null, "raman_active": true, "kinetic_energy": "Eu 92%"}, {"frequency_cm-1": 75, "symmetry": "Eu (⊥ c)", "relative_intensity": 3, "raman_active": false, "kinetic_energy": "Br 81%, Eu 18%"}, {"frequency_cm-1": 113, "symmetry": "A1g", "relative_intensity": null, "raman_active": true, "kinetic_energy": "Eu 100%"}, {"frequency_cm-1": 120, "symmetry": "A2u (∥ c)", "relative_intensity": 3, "raman_active": false, "kinetic_energy": "Br 80%, Eu 20%"}, {"frequency_cm-1": 238, "symmetry": "A2u (∥ c)", "relative_intensity": 9, "raman_active": false, "kinetic_energy": "N 65%, B 25%", "motion": "shifts BN₂ groups"}, {"frequency_cm-1": 276, "symmetry": "Eu (⊥ c)", "relative_intensity": 43, "raman_active": false, "kinetic_energy": "N 59%, B 31%", "motion": "shifts BN₂ groups"}, {"frequency_cm-1": 304, "symmetry": "Eg", "relative_intensity": null, "raman_active": true, "kinetic_energy": "N 92%", "motion": "turns BN₂ groups"}, {"frequency_cm-1": 567, "symmetry": "Eu (⊥ c)", "relative_intensity": 12, "raman_active": false, "kinetic_energy": "B 66%, N 34%", "motion": "bends BN₂ groups"}, {"frequency_cm-1": 1035, "symmetry": "A1g", "relative_intensity": null, "raman_active": true, "kinetic_energy": "N 100%", "motion": "stretches B–N symmetrically"}, {"frequency_cm-1": 1728, "symmetry": "A2u (∥ c)", "relative_intensity": 100, "raman_active": false, "kinetic_energy": "B 72%, N 28%", "motion": "stretches B–N antisymmetrically"}]}, "structure": {"cell": {"a": 4.025, "c": 26.604}, "sites": [["Eu", "6c", 0, 0, 0.2513], ["B", "3a", 0, 0, 0], ["N", "6c", 0, 0, 0.0505], ["Br", "3b", 0, 0, 0.5]], "relaxed_in": "r²SCAN", "starting_structure": "a calculated one from the Materials Project"}, "ground_state": {"method": "r²SCAN", "program": "dft", "energy_above_hull_meV_per_atom": 0, "magnetic_order": "ferromagnetic", "kind_of_order_is_decided_in_this_method": false}, "notes_on_the_results": {"notes": ["In r²SCAN the gap is under 0.3 eV, so the crystal was relaxed again in PBEsol+U, with a U of 8.8 eV on Eu. These results are for that crystal, and the structure that is given is the one from which it began. The new cell is 0.2% smaller, and its gap on the k-mesh is 2.09 eV.", "The Born charges, as means over directions and each element's atoms, are 2.45 for Eu, 0.95 for B, −2.25 for N and −1.35 for Br. A line's dipole needn't follow from the mean Born charges, since their principal values run from −0.25 to 3.36 for B and from −3.00 to −1.88 for N.", "The remaining notes are on the crystal's structure and ground state.", "The magnetic order is undecided, since the lowest states are too close to rank with confidence.", "The gap depends on the order: in r²SCAN and on the same k-points, another state, with opposed spins and no net moment, has a gap that is 0.10 eV wider."]}, "run_times": {"this_property": ["PBEsol+U single point, 2 runs (6 atoms, spin-polarised): 8 s (100 k-points) and 13 s (392 k-points) on 4 vCPUs (Intel Xeon).", "PBEsol+U relaxation (6 atoms, 100 k-points, spin-polarised, 6 steps): 16 s on 4 vCPUs (Intel Xeon).", "PBEsol+U single point with band energies, 3 runs (6 atoms, 392 k-points, spin-polarised): from 15 s (bands at 7 k-points) to 19 s (bands at 50 k-points) on 4 vCPUs (Intel Xeon), summing to 50 s.", "PBEsol+U DFPT Γ-point phonons, permittivity and Born charges with their ground state (6 atoms, 121 k-points, further k-points of its own for the field's response, spin-polarised): 17 s on 16 vCPUs (AMD EPYC).", "Together these used 10 vCPU-minutes."]}}